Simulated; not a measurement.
{"material": "monolayer GaSe on Cu(100)", "family": "contacts to monolayer semiconductors", "design": {"channel": "GaSe", "contact": "Cu", "face": "(100)"}, "system": "monolayer GaSe on Cu(100)", "channel": "GaSe", "contact": "Cu", "contact_structure": "fcc", "contact_face": "(100)", "method": "One unstrained sheet on a slab of the contact, relaxed in r²SCAN+rVV10 by our DFT code, with 0.1 eV of Gaussian smearing, from a structure that the learned potential PET-MAD had chosen and relaxed. The free sheet's HSE06 band edges, with spin–orbit shifts from r²SCAN in VASP, are placed by the electrostatic potential at the sheet's innermost atoms. The values are the cells' weighted mean.", "check_against_measurements": {"summary": "Against published spectra of 18 monolayers on clean conductors (such as those of Bruix et al.), hole barriers were 0.20 eV off (root mean square, and 0.64 at worst), and the change from one channel to another 0.13 eV off, while three monolayer transistors' electron barriers (Xing et al. and Liu et al.) were 0.16 to 0.63 eV under the calculated ones. The change from one contact to another is much less sure: in those spectra it was 0.23 eV off, no better than predicting no change (0.20), and in devices, mostly of thicker flakes that were calculated as one sheet, it was 0.34 eV off against 0.42, a gain that rests on one laboratory's series, with only 5 of 14 large calculated changes measured at half their size or more. One more measured contact gave no result, as its relaxation didn't settle. A later comparison, with one spectrum each of MoSSe, WSSe, PtTe₂, phosphorene, arsenene and PbI₂ (such as that of Sakano et al.), was worse: their hole barriers were 0.38 eV off (0.73 for phosphorene), and a change of channel 0.41 eV, against 0.73 for predicting none. Beyond those, only the dichalcogenides of Mo and W, PtSe₂, InSe and GaSe were compared. The other properties, the metallic compounds and most of the other contacts weren't.", "properties": {"electron barrier": {"bar": "missed, with an error of 0.23 eV in a change of contact in spectra, against 0.20 for predicting no change, though it met the bar in devices and, over all the spectra, for a change of channel", "least_change_taken_as_resolved": "0.45 eV"}, "hole barrier": {"bar": "missed, with an error of 0.23 eV in a change of contact in spectra, against 0.20 for predicting no change, though it met the bar in devices and, over all the spectra, for a change of channel", "least_change_taken_as_resolved": "0.45 eV"}}, "failed": {"a barrier's change between two contacts, against spectra": "an error in a change of 0.23 eV, against a bar of 0.40 and 0.20 for predicting no change, though it beat that against devices"}}, "limits": "This is an ideal, clean and static contact to an undoped sheet, unlike a metal that is evaporated straight onto one. The free sheet's edges are moved rigidly, which leaves out the contact's screening of the gap and the mixing of their states. Barriers read from transistors can be far lower. Only pure Fe, Co and Ni have spin, and no charge density wave is looked for, though a contact's free top layer can relax into one. The sheet can shift one thin slab's work function by up to about 0.3 eV.", "caution": "Some of these results are doubtful; see the notes after them.", "definitions": "The electron barrier is the sheet's conduction edge less the Fermi level, and the hole barrier the Fermi level less its valence edge. The spacing is between the two facing planes of atoms. The work of separation parts the two without letting either relax.", "free_sheet": {"structure": "GaSe type", "lattice_A": [3.75, 3.75], "ionisation_energy_eV": 6.312, "electron_affinity_eV": 3.324}, "values": {"electron_barrier_eV": 0.708, "hole_barrier_eV": 2.28, "work_function_of_slab_underside_eV": 4.631, "vacuum_level_change_on_adding_sheet_eV": -0.573, "rigid_work_of_separation_J_per_m2": 0.693, "spacing_between_outer_planes_A": 2.419}, "cells": [{"contact_thickness": "5 planes", "contact_strains": [0.0319, -0.0071], "area_A2": 97.44, "weight": 0.5, "values": {"electron_barrier_eV": 0.695, "hole_barrier_eV": 2.293, "work_function_of_slab_underside_eV": 4.631, "vacuum_level_change_on_adding_sheet_eV": -0.592, "rigid_work_of_separation_J_per_m2": 0.695, "spacing_between_outer_planes_A": 2.427}, "largest_force_eV_per_A": 0.032, "structure_from_learned_potential": {"cell_A": [[7.5, 0.0, 0.0], [-0.0, 12.991, 0.0], [0.0, 0.0, 28.315]], "symbols": ["Ga", "Ga", "Se", "Se", "Ga", "Ga", "Se", "Se", "Ga", "Ga", "Se", "Se", "Ga", "Ga", "Se", "Se", "Ga", "Ga", "Se", "Se", "Ga", "Ga", "Se", "Se", "Ga", "Ga", "Se", "Se", "Ga", "Ga", "Se", "Se", "Cu", "Cu", "Cu", "Cu", "Cu", "Cu", "Cu", "Cu", "Cu", "Cu", "Cu", "Cu", "Cu", "Cu", "Cu", "Cu", "Cu", "Cu", "Cu", "Cu", "Cu", "Cu", "Cu", "Cu", "Cu", "Cu", "Cu", "Cu", "Cu", "Cu", "Cu", "Cu", "Cu", "Cu", "Cu", "Cu", "Cu", "Cu", "Cu", "Cu", "Cu", "Cu", "Cu", "Cu", "Cu", "Cu", "Cu", "Cu", "Cu", "Cu", "Cu", "Cu", "Cu", "Cu", "Cu", "Cu", "Cu", "Cu", "Cu", "Cu", "Cu", "Cu", "Cu", "Cu", "Cu", "Cu", "Cu", "Cu", "Cu", "Cu", "Cu", "Cu", "Cu", "Cu", "Cu"], "positions_A": [[5.029, 8.46, 20.091], [5.032, 8.467, 17.63], [5.031, 10.635, 21.245], [5.033, 10.638, 16.473], [8.783, 8.483, 20.126], [8.786, 8.478, 17.668], [8.781, 10.638, 21.315], [8.786, 10.58, 16.38], [6.929, 11.701, 20.092], [6.947, 11.696, 17.627], [6.899, 13.894, 21.202], [6.952, 13.83, 16.37], [5.028, 14.951, 19.993], [5.031, 14.931, 17.506], [5.032, 17.113, 21.174], [5.034, 17.153, 16.364], [10.633, 11.702, 20.094], [10.619, 11.695, 17.63], [10.664, 13.894, 21.208], [10.618, 13.825, 16.365], [8.783, 14.977, 20.051], [8.787, 14.967, 17.583], [8.783, 17.131, 21.231], [8.792, 17.14, 16.329], [6.919, 18.215, 20.047], [6.926, 18.206, 17.578], [6.902, 20.362, 21.256], [6.93, 20.407, 16.432], [10.646, 18.219, 20.05], [10.645, 18.212, 17.582], [10.662, 20.364, 21.262], [10.641, 20.408, 16.426], [5.002, 10.404, 14.024], [5.002, 7.783, 13.941], [5.001, 5.177, 13.996], [4.999, 2.616, 13.954], [5.002, 0.0, 13.933], [2.488, 10.395, 13.982], [2.517, 7.78, 14.01], [2.491, 5.189, 13.954], [2.503, 2.598, 13.948], [2.512, 0.02, 13.996], [0.013, 10.395, 13.977], [-0.012, 7.782, 14.012], [0.008, 5.19, 13.949], [-0.004, 2.596, 13.947], [-0.008, 0.02, 13.998], [6.25, 11.692, 12.253], [6.25, 9.094, 12.253], [6.25, 6.496, 12.253], [6.25, 3.897, 12.253], [6.25, 1.299, 12.253], [3.75, 11.692, 12.253], [3.75, 9.094, 12.253], [3.75, 6.496, 12.253], [3.75, 3.897, 12.253], [3.75, 1.299, 12.253], [1.25, 11.692, 12.253], [1.25, 9.094, 12.253], [1.25, 6.496, 12.253], [1.25, 3.897, 12.253], [1.25, 1.299, 12.253], [0.0, 0.0, 10.484], [0.0, 10.393, 10.484], [0.0, 7.795, 10.484], [0.0, 5.196, 10.484], [0.0, 2.598, 10.484], [5.0, 0.0, 10.484], [5.0, 10.393, 10.484], [5.0, 7.795, 10.484], [5.0, 5.196, 10.484], [5.0, 2.598, 10.484], [2.5, 0.0, 10.484], [2.5, 10.393, 10.484], [2.5, 7.795, 10.484], [2.5, 5.196, 10.484], [2.5, 2.598, 10.484], [1.25, 1.299, 8.705], [1.25, 11.692, 8.705], [1.25, 9.094, 8.705], [1.25, 6.496, 8.705], [1.25, 3.897, 8.705], [6.25, 1.299, 8.705], [6.25, 11.692, 8.705], [6.25, 9.094, 8.705], [6.25, 6.496, 8.705], [6.25, 3.897, 8.705], [3.75, 1.299, 8.705], [3.75, 11.692, 8.705], [3.75, 9.094, 8.705], [3.75, 6.496, 8.705], [3.75, 3.897, 8.705], [2.5, 2.598, 7.0], [2.5, 0.0, 7.0], [2.5, 10.393, 7.0], [2.5, 7.795, 7.0], [2.5, 5.196, 7.0], [0.0, 2.598, 7.0], [0.0, 0.0, 7.0], [0.0, 10.393, 7.0], [0.0, 7.795, 7.0], [0.0, 5.196, 7.0], [5.0, 2.598, 7.0], [5.0, 0.0, 7.0], [5.0, 10.393, 7.0], [5.0, 7.795, 7.0], [5.0, 5.196, 7.0]]}, "structure_after_dft": {"cell_A": [[7.5, 0.0, 0.0], [-0.0, 12.991, 0.0], [0.0, 0.0, 28.315]], "symbols": ["Ga", "Ga", "Se", "Se", "Ga", "Ga", "Se", "Se", "Ga", "Ga", "Se", "Se", "Ga", "Ga", "Se", "Se", "Ga", "Ga", "Se", "Se", "Ga", "Ga", "Se", "Se", "Ga", "Ga", "Se", "Se", "Ga", "Ga", "Se", "Se", "Cu", "Cu", "Cu", "Cu", "Cu", "Cu", "Cu", "Cu", "Cu", "Cu", "Cu", "Cu", "Cu", "Cu", "Cu", "Cu", "Cu", "Cu", "Cu", "Cu", "Cu", "Cu", "Cu", "Cu", "Cu", "Cu", "Cu", "Cu", "Cu", "Cu", "Cu", "Cu", "Cu", "Cu", "Cu", "Cu", "Cu", "Cu", "Cu", "Cu", "Cu", "Cu", "Cu", "Cu", "Cu", "Cu", "Cu", "Cu", "Cu", "Cu", "Cu", "Cu", "Cu", "Cu", "Cu", "Cu", "Cu", "Cu", "Cu", "Cu", "Cu", "Cu", "Cu", "Cu", "Cu", "Cu", "Cu", "Cu", "Cu", "Cu", "Cu", "Cu", "Cu", "Cu", "Cu"], "positions_A": [[5.033, 8.453, 20.081], [5.033, 8.467, 17.646], [5.034, 10.63, 21.223], [5.033, 10.627, 16.463], [8.785, 8.473, 20.109], [8.787, 8.479, 17.683], [8.784, 10.64, 21.267], [8.787, 10.59, 16.392], [6.922, 11.695, 20.063], [6.94, 11.704, 17.631], [6.904, 13.89, 21.164], [6.935, 13.839, 16.363], [5.033, 14.955, 19.977], [5.033, 14.952, 17.529], [5.035, 17.113, 21.153], [5.033, 17.172, 16.37], [10.647, 11.696, 20.066], [10.63, 11.704, 17.635], [10.665, 13.891, 21.168], [10.635, 13.835, 16.36], [8.785, 14.972, 20.012], [8.787, 14.961, 17.579], [8.785, 17.121, 21.196], [8.789, 17.136, 16.328], [6.922, 18.22, 20.032], [6.933, 18.209, 17.595], [6.906, 20.36, 21.242], [6.931, 20.408, 16.441], [10.648, 18.222, 20.034], [10.639, 18.211, 17.599], [10.662, 20.361, 21.246], [10.639, 20.406, 16.436], [5.001, 10.401, 14.013], [5.0, 7.787, 13.942], [5.001, 5.186, 13.985], [5.0, 2.606, 13.94], [5.001, -0.001, 13.934], [2.493, 10.392, 13.978], [2.512, 7.782, 14.006], [2.494, 5.191, 13.947], [2.503, 2.602, 13.938], [2.506, 0.016, 13.984], [0.006, 10.392, 13.972], [-0.01, 7.782, 14.008], [0.005, 5.192, 13.943], [-0.002, 2.601, 13.937], [-0.004, 0.016, 13.985], [6.25, 11.692, 12.247], [6.25, 9.094, 12.247], [6.25, 6.496, 12.247], [6.25, 3.897, 12.247], [6.25, 1.299, 12.247], [3.75, 11.692, 12.247], [3.75, 9.094, 12.247], [3.75, 6.496, 12.247], [3.75, 3.897, 12.247], [3.75, 1.299, 12.247], [1.25, 11.692, 12.247], [1.25, 9.094, 12.247], [1.25, 6.496, 12.247], [1.25, 3.897, 12.247], [1.25, 1.299, 12.247], [0.0, 0.0, 10.479], [0.0, 10.393, 10.479], [0.0, 7.795, 10.479], [0.0, 5.196, 10.479], [0.0, 2.598, 10.479], [5.0, 0.0, 10.479], [5.0, 10.393, 10.479], [5.0, 7.795, 10.479], [5.0, 5.196, 10.479], [5.0, 2.598, 10.479], [2.5, 0.0, 10.479], [2.5, 10.393, 10.479], [2.5, 7.795, 10.479], [2.5, 5.196, 10.479], [2.5, 2.598, 10.479], [1.25, 1.299, 8.716], [1.25, 11.692, 8.716], [1.25, 9.094, 8.716], [1.25, 6.496, 8.716], [1.25, 3.897, 8.716], [6.25, 1.299, 8.716], [6.25, 11.692, 8.716], [6.25, 9.094, 8.716], [6.25, 6.496, 8.716], [6.25, 3.897, 8.716], [3.75, 1.299, 8.716], [3.75, 11.692, 8.716], [3.75, 9.094, 8.716], [3.75, 6.496, 8.716], [3.75, 3.897, 8.716], [2.5, 2.598, 7.016], [2.5, 0.0, 7.016], [2.5, 10.393, 7.016], [2.5, 7.795, 7.016], [2.5, 5.196, 7.016], [0.0, 2.598, 7.016], [0.0, 0.0, 7.016], [0.0, 10.393, 7.016], [0.0, 7.795, 7.016], [0.0, 5.196, 7.016], [5.0, 2.598, 7.016], [5.0, 0.0, 7.016], [5.0, 10.393, 7.016], [5.0, 7.795, 7.016], [5.0, 5.196, 7.016]]}}, {"contact_thickness": "6 planes", "contact_strains": [0.0319, -0.0071], "area_A2": 97.44, "weight": 0.5, "values": {"electron_barrier_eV": 0.721, "hole_barrier_eV": 2.267, "work_function_of_slab_underside_eV": 4.63, "vacuum_level_change_on_adding_sheet_eV": -0.554, "rigid_work_of_separation_J_per_m2": 0.691, "spacing_between_outer_planes_A": 2.411}, "largest_force_eV_per_A": 0.038, "structure_from_learned_potential": {"cell_A": [[7.5, 0.0, 0.0], [-0.0, 12.991, 0.0], [0.0, 0.0, 30.08]], "symbols": ["Ga", "Ga", "Se", "Se", "Ga", "Ga", "Se", "Se", "Ga", "Ga", "Se", "Se", "Ga", "Ga", "Se", "Se", "Ga", "Ga", "Se", "Se", "Ga", "Ga", "Se", "Se", "Ga", "Ga", "Se", "Se", "Ga", "Ga", "Se", "Se", "Cu", "Cu", "Cu", "Cu", "Cu", "Cu", "Cu", "Cu", "Cu", "Cu", "Cu", "Cu", "Cu", "Cu", "Cu", "Cu", "Cu", "Cu", "Cu", "Cu", "Cu", "Cu", "Cu", "Cu", "Cu", "Cu", "Cu", "Cu", "Cu", "Cu", "Cu", "Cu", "Cu", "Cu", "Cu", "Cu", "Cu", "Cu", "Cu", "Cu", "Cu", "Cu", "Cu", "Cu", "Cu", "Cu", "Cu", "Cu", "Cu", "Cu", "Cu", "Cu", "Cu", "Cu", "Cu", "Cu", "Cu", "Cu", "Cu", "Cu", "Cu", "Cu", "Cu", "Cu", "Cu", "Cu", "Cu", "Cu", "Cu", "Cu", "Cu", "Cu", "Cu", "Cu", "Cu", "Cu", "Cu", "Cu", "Cu", "Cu", "Cu", "Cu", "Cu", "Cu", "Cu", "Cu", "Cu", "Cu", "Cu", "Cu"], "positions_A": [[5.029, 8.448, 21.854], [5.031, 8.456, 19.393], [5.031, 10.624, 23.007], [5.033, 10.629, 18.24], [8.783, 8.472, 21.89], [8.785, 8.468, 19.432], [8.781, 10.626, 23.08], [8.785, 10.57, 18.144], [6.929, 11.692, 21.857], [6.948, 11.687, 19.393], [6.898, 13.882, 22.971], [6.951, 13.821, 18.137], [5.028, 14.941, 21.762], [5.03, 14.92, 19.274], [5.032, 17.102, 22.946], [5.033, 17.142, 18.13], [10.632, 11.693, 21.86], [10.617, 11.686, 19.396], [10.664, 13.882, 22.978], [10.617, 13.815, 18.132], [8.782, 14.964, 21.822], [8.786, 14.956, 19.353], [8.782, 17.12, 22.998], [8.791, 17.127, 18.096], [6.917, 18.203, 21.814], [6.926, 18.193, 19.344], [6.901, 20.352, 23.02], [6.93, 20.395, 18.198], [10.646, 18.206, 21.818], [10.644, 18.199, 19.348], [10.661, 20.353, 23.026], [10.64, 20.396, 18.191], [5.001, 10.404, 15.79], [5.001, 7.782, 15.704], [5.0, 5.176, 15.761], [4.998, 2.615, 15.719], [5.002, 0.001, 15.696], [2.488, 10.395, 15.745], [2.516, 7.78, 15.775], [2.49, 5.19, 15.717], [2.502, 2.599, 15.711], [2.512, 0.021, 15.761], [0.012, 10.395, 15.741], [-0.012, 7.781, 15.778], [0.007, 5.191, 15.712], [-0.004, 2.597, 15.71], [-0.009, 0.022, 15.763], [6.25, 11.692, 14.013], [6.25, 9.094, 14.013], [6.25, 6.496, 14.013], [6.25, 3.897, 14.013], [6.25, 1.299, 14.013], [3.75, 11.692, 14.013], [3.75, 9.094, 14.013], [3.75, 6.496, 14.013], [3.75, 3.897, 14.013], [3.75, 1.299, 14.013], [1.25, 11.692, 14.013], [1.25, 9.094, 14.013], [1.25, 6.496, 14.013], [1.25, 3.897, 14.013], [1.25, 1.299, 14.013], [0.0, 0.0, 12.246], [0.0, 10.393, 12.246], [0.0, 7.795, 12.246], [0.0, 5.196, 12.246], [0.0, 2.598, 12.246], [5.0, 0.0, 12.246], [5.0, 10.393, 12.246], [5.0, 7.795, 12.246], [5.0, 5.196, 12.246], [5.0, 2.598, 12.246], [2.5, 0.0, 12.246], [2.5, 10.393, 12.246], [2.5, 7.795, 12.246], [2.5, 5.196, 12.246], [2.5, 2.598, 12.246], [1.25, 1.299, 10.484], [1.25, 11.692, 10.484], [1.25, 9.094, 10.484], [1.25, 6.496, 10.484], [1.25, 3.897, 10.484], [6.25, 1.299, 10.484], [6.25, 11.692, 10.484], [6.25, 9.094, 10.484], [6.25, 6.496, 10.484], [6.25, 3.897, 10.484], [3.75, 1.299, 10.484], [3.75, 11.692, 10.484], [3.75, 9.094, 10.484], [3.75, 6.496, 10.484], [3.75, 3.897, 10.484], [2.5, 2.598, 8.708], [2.5, 0.0, 8.708], [2.5, 10.393, 8.708], [2.5, 7.795, 8.708], [2.5, 5.196, 8.708], [0.0, 2.598, 8.708], [0.0, 0.0, 8.708], [0.0, 10.393, 8.708], [0.0, 7.795, 8.708], [0.0, 5.196, 8.708], [5.0, 2.598, 8.708], [5.0, 0.0, 8.708], [5.0, 10.393, 8.708], [5.0, 7.795, 8.708], [5.0, 5.196, 8.708], [3.75, 3.897, 7.0], [3.75, 1.299, 7.0], [3.75, 11.692, 7.0], [3.75, 9.094, 7.0], [3.75, 6.496, 7.0], [1.25, 3.897, 7.0], [1.25, 1.299, 7.0], [1.25, 11.692, 7.0], [1.25, 9.094, 7.0], [1.25, 6.496, 7.0], [6.25, 3.897, 7.0], [6.25, 1.299, 7.0], [6.25, 11.692, 7.0], [6.25, 9.094, 7.0], [6.25, 6.496, 7.0]]}, "structure_after_dft": {"cell_A": [[7.5, 0.0, 0.0], [-0.0, 12.991, 0.0], [0.0, 0.0, 30.08]], "symbols": ["Ga", "Ga", "Se", "Se", "Ga", "Ga", "Se", "Se", "Ga", "Ga", "Se", "Se", "Ga", "Ga", "Se", "Se", "Ga", "Ga", "Se", "Se", "Ga", "Ga", "Se", "Se", "Ga", "Ga", "Se", "Se", "Ga", "Ga", "Se", "Se", "Cu", "Cu", "Cu", "Cu", "Cu", "Cu", "Cu", "Cu", "Cu", "Cu", "Cu", "Cu", "Cu", "Cu", "Cu", "Cu", "Cu", "Cu", "Cu", "Cu", "Cu", "Cu", "Cu", "Cu", "Cu", "Cu", "Cu", "Cu", "Cu", "Cu", "Cu", "Cu", "Cu", "Cu", "Cu", "Cu", "Cu", "Cu", "Cu", "Cu", "Cu", "Cu", "Cu", "Cu", "Cu", "Cu", "Cu", "Cu", "Cu", "Cu", "Cu", "Cu", "Cu", "Cu", "Cu", "Cu", "Cu", "Cu", "Cu", "Cu", "Cu", "Cu", "Cu", "Cu", "Cu", "Cu", "Cu", "Cu", "Cu", "Cu", "Cu", "Cu", "Cu", "Cu", "Cu", "Cu", "Cu", "Cu", "Cu", "Cu", "Cu", "Cu", "Cu", "Cu", "Cu", "Cu", "Cu", "Cu", "Cu", "Cu"], "positions_A": [[5.033, 8.447, 21.831], [5.033, 8.457, 19.394], [5.034, 10.622, 22.975], [5.034, 10.619, 18.213], [8.785, 8.466, 21.857], [8.788, 8.467, 19.43], [8.784, 10.63, 23.02], [8.787, 10.58, 18.138], [6.922, 11.689, 21.817], [6.942, 11.695, 19.383], [6.904, 13.882, 22.922], [6.935, 13.829, 18.11], [5.033, 14.945, 21.733], [5.033, 14.94, 19.283], [5.034, 17.106, 22.903], [5.034, 17.155, 18.11], [10.646, 11.691, 21.82], [10.629, 11.695, 19.386], [10.664, 13.883, 22.925], [10.636, 13.825, 18.106], [8.785, 14.963, 21.766], [8.788, 14.95, 19.33], [8.784, 17.114, 22.948], [8.788, 17.122, 18.065], [6.922, 18.21, 21.779], [6.934, 18.194, 19.339], [6.906, 20.351, 22.989], [6.93, 20.395, 18.186], [10.647, 18.212, 21.781], [10.638, 18.195, 19.342], [10.662, 20.352, 22.993], [10.641, 20.393, 18.181], [5.001, 10.4, 15.772], [5.0, 7.787, 15.701], [5.001, 5.187, 15.743], [5.0, 2.609, 15.703], [5.0, -0.0, 15.693], [2.494, 10.392, 15.738], [2.51, 7.781, 15.764], [2.494, 5.192, 15.708], [2.502, 2.601, 15.698], [2.505, 0.015, 15.744], [0.006, 10.392, 15.732], [-0.009, 7.781, 15.766], [0.005, 5.193, 15.704], [-0.002, 2.6, 15.698], [-0.004, 0.015, 15.746], [6.25, 11.692, 14.004], [6.25, 9.094, 14.004], [6.25, 6.496, 14.004], [6.25, 3.897, 14.004], [6.25, 1.299, 14.004], [3.75, 11.692, 14.004], [3.75, 9.094, 14.004], [3.75, 6.496, 14.004], [3.75, 3.897, 14.004], [3.75, 1.299, 14.004], [1.25, 11.692, 14.004], [1.25, 9.094, 14.004], [1.25, 6.496, 14.004], [1.25, 3.897, 14.004], [1.25, 1.299, 14.004], [0.0, 0.0, 12.243], [0.0, 10.393, 12.243], [0.0, 7.795, 12.243], [0.0, 5.196, 12.243], [0.0, 2.598, 12.243], [5.0, 0.0, 12.243], [5.0, 10.393, 12.243], [5.0, 7.795, 12.243], [5.0, 5.196, 12.243], [5.0, 2.598, 12.243], [2.5, 0.0, 12.243], [2.5, 10.393, 12.243], [2.5, 7.795, 12.243], [2.5, 5.196, 12.243], [2.5, 2.598, 12.243], [1.25, 1.299, 10.494], [1.25, 11.692, 10.494], [1.25, 9.094, 10.494], [1.25, 6.496, 10.494], [1.25, 3.897, 10.494], [6.25, 1.299, 10.494], [6.25, 11.692, 10.494], [6.25, 9.094, 10.494], [6.25, 6.496, 10.494], [6.25, 3.897, 10.494], [3.75, 1.299, 10.494], [3.75, 11.692, 10.494], [3.75, 9.094, 10.494], [3.75, 6.496, 10.494], [3.75, 3.897, 10.494], [2.5, 2.598, 8.736], [2.5, 0.0, 8.736], [2.5, 10.393, 8.736], [2.5, 7.795, 8.736], [2.5, 5.196, 8.736], [0.0, 2.598, 8.736], [0.0, 0.0, 8.736], [0.0, 10.393, 8.736], [0.0, 7.795, 8.736], [0.0, 5.196, 8.736], [5.0, 2.598, 8.736], [5.0, 0.0, 8.736], [5.0, 10.393, 8.736], [5.0, 7.795, 8.736], [5.0, 5.196, 8.736], [3.75, 3.897, 7.031], [3.75, 1.299, 7.031], [3.75, 11.692, 7.031], [3.75, 9.094, 7.031], [3.75, 6.496, 7.031], [1.25, 3.897, 7.031], [1.25, 1.299, 7.031], [1.25, 11.692, 7.031], [1.25, 9.094, 7.031], [1.25, 6.496, 7.031], [6.25, 3.897, 7.031], [6.25, 1.299, 7.031], [6.25, 11.692, 7.031], [6.25, 9.094, 7.031], [6.25, 6.496, 7.031]]}}], "notes_on_the_results": {"notes": ["some of the sheet's atoms lie about a bond's length from the contact's, so mixed states may lie in its gap"]}, "run_times": ["starting structure from the learned potential PET-MAD, 2 runs (107 to 122 atoms): 41 to 52 s each on 16 vCPUs (AMD EPYC, Intel Xeon).", "r²SCAN+rVV10 relaxation in our DFT code, 2 runs (107 to 122 atoms): 441 to 637 s each on 60 vCPUs (AMD EPYC).", "r²SCAN+rVV10 single point in our DFT code, 2 runs (107 to 122 atoms): 176 to 228 s each on 60 vCPUs (AMD EPYC).", "r²SCAN+rVV10 single points on the whole and its two parts in our DFT code, 2 runs (107 to 122 atoms): 208 to 409 s each on 60 vCPUs (AMD EPYC)."]}